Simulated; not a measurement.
{"formula": "Li2Se", "space_group": "Fm-3m", "property": "relaxed structure and ground state", "method": {"name": "optB88-vdW", "program": "VASP 6.6.1", "in_general": "The crystal is relaxed with density functional theory in VASP, a plane-wave PAW code, using optB88-vdW, a nonlocal van der Waals functional, with spin. DFT starts from a learned potential's guess (PET-MAD or PET-OMat) where that lies near the starting structure, and from the starting structure too where the guess goes far. A few collinear magnetic orders are tried wherever a moment survives, and the relaxation keeps the starting symmetry unless such an order lowers it. All this is at 0 K, for perfectly ordered crystals, without zero-point energy, spin–orbit coupling or a Hubbard U. VASP gives the energies, forces and stresses, and our own optimiser moves the atoms and the cell, with the stress corrected for the finite cutoff."}, "values": {"volume_Å3_per_atom": 17.91, "density_g_per_cm3": 2.87, "formation_energy_eV_per_atom": -1.357, "band_gap_eV": 3.04, "least_direct_gap_eV": 3.46, "magnetic_order": "none"}, "structure": {"cell": {"a": 5.991}, "sites": [["Li", "8c", 0.25, 0.25, 0.25], ["Se", "4a", 0, 0, 0]], "relaxed_in": "optB88-vdW", "starting_structure": "a measured one from the Crystallography Open Database", "before_relaxation": {"space_group": "Fm-3m", "cell": {"a": 6.005}, "sites": [["Li", "8c", 0.25, 0.25, 0.25], ["Se", "4a", 0, 0, 0]]}}, "measured": ["Measured at an unlisted temperature: a = 6.005 Å (Zintl et al., Zeitschrift für Elektrochemie und angewandte physikalische Chemie 40, 588, 1934; COD 1011373). Cells that old were often given in kX units, and so may be 0.2% too short. The relaxed volume is 0.7% smaller."], "notes_on_the_results": {"notes": ["Relaxed Li₂Se: space group Fm-3m, 3 atoms in the primitive cell, 17.91 Å³ per atom, 2.87 g/cm³", "Neighbours: Li has 4 Se at 2.59 Å [LiSe₄ tetrahedron]. Se has 8 Li at 2.59 Å [SeLi₈ cube]. The shortest Li–Li distance is 3.00 Å.", "Formation energy: −1.357 eV per atom, from bcc Li (space group Im-3m) and trigonal Se (space group P3_121).", "Magnetism: no moments survive from a start with parallel spins.", "Band gap (optB88-vdW): 3.04 eV, indirect, from Γ to X. The least direct gap is 3.46 eV, at Γ."]}, "run_times": {"this_calculation": ["VASP, optB88-vdW single point, 2 runs (3 atoms): 8 s (5×5×5 k-mesh, spin-polarised, light settings) and 11 s (7×7×7 k-mesh) on 16 vCPUs (AMD EPYC).", "The learned potential PET-OMat, finite-difference Hessian to precondition DFT's relaxation (3 atoms): 14 s on 4 vCPUs (AMD EPYC).", "VASP, optB88-vdW relaxation (3 atoms, 5×5×5 k-mesh, 3 steps): 21 s on 16 vCPUs (AMD EPYC).", "VASP, optB88-vdW single point with band energies (3 atoms, 6×6×6 k-mesh, bands at 52 k-points): 19 s on 16 vCPUs (AMD EPYC).", "Together these used 17 vCPU-minutes."]}}